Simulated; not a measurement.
{"formula": "Zr5CuSn3", "space_group": "P6_3/mcm", "property": "Raman spectrum", "method": {"name": "harmonic modes at Γ, from force constants by perturbation theory in r²SCAN", "program": "The DFT code, with our own scripts for the modes and their symmetries", "known_error": "In our tests on 8 metals, half of 23 measured Raman lines were met within 2.1%, but three were 13 to 15% off."}, "notes": ["The lines' areas aren't calculated.", "The k-points can move a metal's low modes far: in our tests a denser mesh raised one by half in one metal, and made a large imaginary one real in another.", "The values leave out spin–orbit coupling."], "caution": "Some of these results are doubtful; see the notes after them.", "structure": {"cell": {"a": 8.651, "c": 5.869}, "sites": [["Zr", "4d", "1/3", "2/3", 0], ["Zr", "6g", 0.2616, 0, 0.25], ["Cu", "2b", 0, 0, 0], ["Sn", "6g", 0.6136, 0, 0.25]], "relaxed_in": "r²SCAN", "starting_structure": "a calculated one from the Materials Project"}, "values": {"lines_allowed_by_symmetry": 10, "strongest_line_cm-1": null, "strongest_line_percent_of_area": null, "strongest_line_efficiency_1e-9_per_cm_per_sr": null, "total_efficiency_1e-9_per_cm_per_sr": null, "lines": [{"frequency_cm-1": 73, "symmetry": "E1g", "kinetic_energy_and_motion": "Sn 61%, Zr 39%"}, {"frequency_cm-1": 87, "symmetry": "E2g", "kinetic_energy_and_motion": "Sn 56%, Zr 44%"}, {"frequency_cm-1": 117, "symmetry": "A1g", "kinetic_energy_and_motion": "Sn 59%, Zr 41%"}, {"frequency_cm-1": 127, "symmetry": "E2g", "kinetic_energy_and_motion": "Zr 51%, Sn 49%"}, {"frequency_cm-1": 148, "symmetry": "E1g", "kinetic_energy_and_motion": "Zr 91%"}, {"frequency_cm-1": 163, "symmetry": "E2g", "kinetic_energy_and_motion": "Zr 98%"}, {"frequency_cm-1": 180, "symmetry": "E2g", "kinetic_energy_and_motion": "Zr 51%, Sn 49%"}, {"frequency_cm-1": 180, "symmetry": "A1g", "kinetic_energy_and_motion": "Zr 59%, Sn 41%"}, {"frequency_cm-1": 189, "symmetry": "E1g", "kinetic_energy_and_motion": "Zr 69%, Sn 31%"}, {"frequency_cm-1": 199, "symmetry": "E2g", "kinetic_energy_and_motion": "Zr 57%, Sn 43%"}], "optical_modes_by_where_symmetry_allows_them": {"Raman": "2A1g + 3E1g + 5E2g", "infrared": "3A2u + 5E1u", "neither Raman nor infrared": "3A2g + B1g + 4B1u + 2B2g + 2B2u + 4E2u"}}, "ground_state": {"method": "r²SCAN", "program": "dft", "energy_above_hull_meV_per_atom": 0, "magnetic_order": "none"}, "notes_on_the_results": {"notes": ["In r²SCAN the crystal has no gap, so any laser would be in resonance.", "A separate calculation of its harmonic spectrum, by frozen waves, found no imaginary mode at its own wavevectors."]}, "run_times": {"this_property": ["r²SCAN DFPT Γ-point phonons with their ground state (18 atoms, 324 k-points): 31 min on 16 vCPUs (AMD EPYC)."]}}